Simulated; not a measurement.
{"material": "amorphous SiO₂/largely crystalline HfO₂ with an oxide layer of 75% Al and 25% B", "family": "dipole layers between amorphous silica and largely crystalline hafnia", "design": {"dopant": "Al", "codopant": "B", "share": 25}, "added_cations_1e14_per_cm2": {"Al": 5.44, "B": 1.81}, "method": "Learned potentials made this structure. NEP89 quenched the two films, and PET-MAD relaxed them, and then, with every mass set to 25 u, melted the middle of the stack at 5000 K, held it at 3200 K for 4.5 ps, cooled it to 1400 K in 9 ps and then to 100 K, and relaxed it. r²SCAN at 500 eV (PAW, Γ point, dipole correction) then relaxed it for up to 12 steps, towards 0.12 eV/Å. Atoms tagged 0 stayed where the potentials put them, and those tagged 2 moved as one body. The undoped stacks' and crystalline oxides' values were calculated beforehand in the DFT code, with the same PAW files. A threshold shift is the vacuum step of a blank, which is the same stack with a layer of HfO₂, less this stack's.", "check_against_measurements": "This method missed its check: for six elements, differences between mean shifts were 0.32 V off, where 0.25 was allowed and predicting no change gives 0.44. That supports a large change's direction, and not its size. The other quantities are unchecked. Measured with Al alone, in other stacks: +40 mV for each 10¹⁴/cm² (Suarez-Segovia et al., IEEE Electron Device Letters), and +0.12 V for 0.56 nm of its oxide (Zheng et al., IEEE Transactions on Electron Devices, 2022). No measured shift was compared for B.", "limits": "There is no silicon channel, gate metal or fixed charge, and the layer was put at the interface by hand. The potentials have no explicit long-range electrostatics. PET-MAD's energies favour large dipoles more than r²SCAN's do, so it probably exaggerates differences between layers. The slab's free faces can set its gap. The melt's height is fixed by an assumed volume for each oxide, which the added thickness mostly repeats.", "note": "This is one small glass. Its step scatters from glass to glass by 0.6 to 1.2 V, depending on the layer, so only the mean of many is a prediction. A state's shares are as the DFT code divides it among the atoms, and another division would give other shares.", "zero_of_the_shifts": "The blank only adds HfO₂ to HfO₂, which should shift nothing, yet its vacuum step lies 0.26 ± 0.05 V from that of the stack with no layer, for an unknown cause. So the zero of these shifts is unsure by about that much, and those from the blank were mostly more negative than the measured ones.", "threshold_shift_of_all_cells_V": {"mean": 0.13, "standard_error": 0.077, "cells": 128, "mean_from_the_stack_with_no_layer": 0.394}, "r2SCAN": {"vacuum_step_hafnia_less_silica_eV": -1.724, "slab_gap_eV": 4.221, "highest_filled_state_shares": {"O": 0.95, "Si": 0.02, "Hf": 0.02, "B": 0.0, "Al": 0.01}, "lowest_empty_state_shares": {"O": 0.39, "Si": 0.0, "Hf": 0.61, "B": 0.0, "Al": 0.0}, "threshold_shift_V": 1.176, "largest_force_left_eV_per_angstrom": 0.07, "dopants": {"Al": {"effective_coordination_number": 4.29, "oxygen_bond_angstrom": 1.8, "share_of_its_oxygens_on_Si": 0.43, "share_of_its_oxygens_on_Hf": 0.48}, "B": {"effective_coordination_number": 2.91, "oxygen_bond_angstrom": 1.369, "share_of_its_oxygens_on_Si": 0.17, "share_of_its_oxygens_on_Hf": 0.67}}, "Si_O_Si_bridges": 40, "oxygens_on_one_Si": 16, "O_O_bonds": 0}, "structure_from_the_learned_potentials": {"cell_angstrom": [10.5, 10.5, 28.0], "elements": "O O Si Si O O O O O Si O O O Si Si Si O O Si O Si O O Si O Si O Si O O O O O O O Si Si O Si O Si Si Si O O O Si Si O Si O O O O Si O O Si O O O O O O Si O O O O O Si O Hf O O O O Hf Hf Hf O O O O O Hf O Hf O Hf O O O O Hf Hf O O Hf O O O Hf Hf Hf O O O O Hf O O Hf O O Hf Hf O O O O O O O O Hf O Hf O O O O Hf O O O Hf Hf O Hf O O Hf O B O B O Al O O O Al O O O O O O Al O Al Al Al", "tags": "01011100010100111110101100111011011000000010000101000001101110110101001122121222111121212111222212121112122211222112112212211112111212212221121211111111111111111111", "positions_angstrom": [[4.548, 9.423, 6.176], [9.815, 3.424, 9.273], [1.286, 8.733, 8.785], [0.247, 2.147, 9.71], [5.8, 0.082, 15.76], [3.71, 0.775, 10.734], [8.358, 1.677, 8.346], [8.595, 7.397, 7.64], [8.01, 4.345, 7.451], [5.339, 6.766, 9.834], [7.079, 8.586, 5.686], [9.936, 0.91, 10.4], [4.397, 6.359, 8.563], [4.321, 5.8, 7.066], [4.318, 7.281, 12.652], [4.328, 0.084, 16.465], [9.054, 8.769, 10.046], [7.886, 4.575, 12.2], [7.658, 5.801, 11.156], [0.946, 1.65, 8.328], [9.374, 7.319, 9.088], [2.76, 8.645, 8.098], [5.914, 1.469, 9.571], [3.602, 0.858, 12.389], [8.089, 6.135, 5.46], [7.242, 4.876, 6.107], [9.982, 9.684, 12.391], [4.334, 1.916, 9.715], [2.555, 5.088, 14.512], [6.336, 0.711, 5.204], [4.321, 7.097, 11.066], [3.906, 3.308, 10.487], [6.229, 2.314, 7.244], [8.752, 2.999, 14.194], [8.411, 5.619, 14.572], [0.662, 1.818, 6.717], [0.393, 9.435, 6.11], [3.767, 2.085, 8.178], [6.037, 2.273, 5.646], [2.039, 2.406, 6.142], [8.977, 3.139, 7.915], [6.831, 1.205, 8.244], [2.483, 8.858, 14.066], [0.237, 0.528, 5.811], [6.647, 10.227, 7.623], [4.456, 2.57, 5.505], [3.451, 2.866, 6.761], [10.169, 9.876, 10.836], [1.895, 8.942, 5.668], [2.581, 3.375, 11.477], [9.952, 2.892, 6.632], [6.951, 3.549, 5.134], [3.434, 4.455, 7.043], [9.718, 8.455, 5.517], [8.378, 7.651, 6.052], [9.466, 5.172, 17.135], [1.338, 2.695, 10.71], [3.227, 8.516, 6.524], [2.824, 10.035, 12.951], [8.844, 6.108, 10.011], [3.186, 8.053, 15.302], [3.613, 6.975, 6.196], [5.058, 0.938, 13.085], [6.305, 5.515, 10.278], [6.135, 9.835, 6.126], [6.281, 8.072, 9.648], [0.512, 7.299, 8.962], [7.54, 7.196, 11.952], [0.296, 9.447, 7.723], [5.799, 5.492, 6.5], [7.835, 4.266, 13.819], [1.129, 9.448, 10.224], [1.67, 0.128, 21.336], [5.505, 8.883, 20.857], [6.765, 7.01, 19.194], [0.302, 0.132, 22.809], [1.481, 7.247, 19.21], [9.508, 1.878, 22.436], [1.67, 7.129, 21.335], [9.508, 8.877, 22.439], [0.817, 3.645, 15.239], [9.544, 7.302, 18.461], [4.111, 1.353, 17.525], [7.231, 8.754, 17.252], [5.55, 7.132, 22.815], [6.323, 10.07, 13.608], [8.362, 0.128, 22.864], [5.341, 5.456, 18.586], [2.782, 1.878, 21.052], [8.265, 6.904, 17.011], [4.246, 3.646, 18.504], [6.91, 5.323, 17.22], [0.303, 7.131, 22.809], [8.362, 3.629, 22.863], [4.255, 8.877, 22.44], [6.919, 7.129, 21.341], [4.483, 5.962, 16.672], [0.255, 5.384, 20.852], [0.108, 1.799, 18.637], [8.03, 1.879, 21.053], [1.434, 9.096, 17.158], [6.413, 0.125, 19.131], [4.622, 4.868, 15.041], [1.67, 3.629, 21.335], [5.725, 8.691, 18.754], [8.362, 7.128, 22.866], [5.551, 0.13, 22.814], [8.031, 5.38, 21.052], [6.906, 1.996, 17.292], [5.566, 2.037, 18.779], [8.033, 8.878, 21.053], [5.551, 3.63, 22.815], [4.254, 5.378, 22.441], [9.483, 3.512, 19.095], [1.543, 3.487, 18.894], [4.255, 1.877, 22.442], [7.803, 0.196, 16.766], [4.243, 7.178, 18.814], [0.256, 8.883, 20.852], [5.504, 5.383, 20.858], [1.701, 5.83, 17.153], [0.302, 3.63, 22.807], [3.11, 3.629, 22.863], [2.149, 4.843, 11.924], [1.49, 1.574, 17.163], [8.159, 3.689, 17.672], [7.22, 9.982, 11.913], [6.92, 0.128, 21.342], [8.253, 10.205, 14.807], [6.712, 3.705, 19.228], [6.357, 4.048, 14.498], [3.11, 0.128, 22.864], [2.877, 7.434, 17.211], [0.255, 1.883, 20.85], [2.784, 8.879, 21.049], [1.231, 0.18, 19.34], [9.506, 5.378, 22.437], [6.919, 3.629, 21.341], [5.504, 1.884, 20.857], [0.402, 5.44, 18.564], [0.154, 0.852, 14.955], [3.109, 7.128, 22.862], [0.253, 8.953, 18.757], [2.782, 5.379, 21.051], [2.064, 4.057, 15.293], [4.279, 9.278, 17.454], [9.502, 6.489, 14.504], [9.399, 10.448, 18.087], [1.422, 0.092, 16.043], [3.087, 0.152, 15.456], [5.121, 8.551, 13.246], [9.332, 2.198, 16.825], [2.817, 2.796, 17.642], [0.069, 6.317, 13.698], [0.982, 9.15, 14.59], [2.628, 7.489, 12.975], [3.137, 3.509, 16.012], [2.886, 2.312, 12.71], [9.322, 7.529, 15.41], [7.367, 8.599, 10.919], [4.781, 5.991, 13.464], [9.947, 9.942, 14.097], [10.056, 2.485, 15.211], [1.667, 5.906, 13.201]]}, "structure_after_r2SCAN": {"cell_angstrom": [10.5, 10.5, 28.0], "elements": "O O Si Si O O O O O Si O O O Si Si Si O O Si O Si O O Si O Si O Si O O O O O O O Si Si O Si O Si Si Si O O O Si Si O Si O O O O Si O O Si O O O O O O Si O O O O O Si O Hf O O O O Hf Hf Hf O O O O O Hf O Hf O Hf O O O O Hf Hf O O Hf O O O Hf Hf Hf O O O O Hf O O Hf O O Hf Hf O O O O O O O O Hf O Hf O O O O Hf O O O Hf Hf O Hf O O Hf O B O B O Al O O O Al O O O O O O Al O Al Al Al", "tags": "01011100010100111110101100111011011000000010000101000001101110110101001122121222111121212111222212121112122211222112112212211112111212212221121211111111111111111111", "positions_angstrom": [[4.548, 9.423, 6.176], [9.815, 3.422, 9.274], [1.286, 8.733, 8.785], [0.266, 2.161, 9.71], [5.91, 0.234, 15.621], [3.73, 0.843, 10.676], [8.358, 1.677, 8.346], [8.595, 7.397, 7.64], [8.01, 4.345, 7.451], [5.396, 6.823, 9.748], [7.079, 8.586, 5.686], [9.977, 0.931, 10.437], [4.397, 6.359, 8.563], [4.321, 5.8, 7.066], [4.45, 7.41, 12.53], [4.434, 0.222, 16.288], [9.08, 8.803, 9.978], [7.953, 4.659, 12.116], [7.679, 5.871, 11.077], [0.946, 1.65, 8.328], [9.387, 7.346, 9.062], [2.76, 8.645, 8.098], [5.947, 1.503, 9.573], [3.684, 0.976, 12.316], [8.089, 6.135, 5.46], [7.242, 4.876, 6.107], [9.977, 9.585, 12.35], [4.379, 1.962, 9.678], [2.628, 5.218, 14.277], [6.336, 0.711, 5.204], [4.405, 7.275, 10.948], [3.984, 3.376, 10.407], [6.229, 2.314, 7.244], [8.857, 3.184, 14.137], [8.518, 5.869, 14.383], [0.662, 1.818, 6.717], [0.393, 9.435, 6.11], [3.767, 2.085, 8.178], [6.037, 2.273, 5.646], [2.039, 2.406, 6.142], [8.977, 3.139, 7.915], [6.831, 1.205, 8.244], [2.638, 8.933, 13.904], [0.237, 0.528, 5.811], [6.647, 10.227, 7.623], [4.456, 2.57, 5.505], [3.451, 2.866, 6.761], [10.188, 9.878, 10.823], [1.895, 8.942, 5.668], [2.646, 3.45, 11.363], [9.952, 2.892, 6.632], [6.951, 3.549, 5.134], [3.434, 4.455, 7.043], [9.718, 8.455, 5.517], [8.378, 7.651, 6.052], [9.673, 5.336, 16.745], [1.39, 2.72, 10.667], [3.227, 8.516, 6.524], [2.934, 10.13, 12.821], [8.876, 6.124, 9.968], [3.396, 8.168, 15.127], [3.613, 6.975, 6.196], [5.153, 1.083, 12.978], [6.321, 5.56, 10.227], [6.135, 9.835, 6.126], [6.374, 8.088, 9.504], [0.512, 7.299, 8.962], [7.547, 7.277, 11.856], [0.296, 9.447, 7.723], [5.799, 5.492, 6.5], [7.938, 4.423, 13.725], [1.15, 9.456, 10.216], [1.906, 0.284, 21.025], [5.741, 9.038, 20.545], [6.979, 7.164, 18.93], [0.537, 0.288, 22.497], [1.67, 7.394, 18.905], [9.743, 2.034, 22.125], [1.905, 7.284, 21.023], [9.743, 9.032, 22.127], [0.97, 3.625, 14.87], [9.749, 7.453, 18.01], [4.235, 1.494, 17.346], [7.404, 8.831, 16.931], [5.786, 7.287, 22.504], [6.438, 10.215, 13.452], [8.598, 0.284, 22.553], [5.571, 5.613, 18.307], [3.018, 2.034, 20.741], [8.46, 7.046, 16.55], [4.466, 3.816, 18.182], [7.128, 5.532, 16.926], [0.538, 7.287, 22.498], [8.597, 3.785, 22.552], [4.49, 9.033, 22.128], [7.154, 7.284, 21.03], [4.653, 6.091, 16.436], [0.49, 5.54, 20.54], [0.307, 1.949, 18.352], [8.266, 2.034, 20.741], [1.605, 9.226, 16.919], [6.662, 0.282, 18.738], [4.705, 4.977, 14.841], [1.905, 3.784, 21.024], [5.939, 8.822, 18.449], [8.597, 7.283, 22.554], [5.786, 0.286, 22.502], [8.266, 5.535, 20.74], [7.059, 2.224, 16.965], [5.768, 2.221, 18.468], [8.268, 9.034, 20.741], [5.786, 3.786, 22.504], [4.49, 5.534, 22.13], [9.724, 3.749, 18.757], [1.779, 3.603, 18.635], [4.491, 2.033, 22.13], [7.912, 0.364, 16.582], [4.459, 7.304, 18.576], [0.491, 9.039, 20.541], [5.74, 5.539, 20.546], [1.893, 5.929, 16.882], [0.537, 3.786, 22.496], [3.345, 3.785, 22.552], [2.235, 4.948, 11.701], [1.643, 1.721, 16.872], [8.37, 3.869, 17.345], [7.261, 10.095, 11.728], [7.155, 0.283, 21.03], [8.28, 10.34, 14.646], [6.946, 3.876, 18.922], [6.486, 4.202, 14.422], [3.346, 0.284, 22.552], [3.05, 7.558, 17.024], [0.49, 2.039, 20.539], [3.019, 9.035, 20.737], [1.432, 0.329, 19.04], [9.742, 5.534, 22.126], [7.154, 3.785, 21.03], [5.739, 2.04, 20.546], [0.552, 5.604, 18.244], [0.169, 0.8, 14.802], [3.345, 7.284, 22.551], [0.408, 9.113, 18.474], [3.018, 5.535, 20.739], [2.181, 4.115, 14.982], [4.394, 9.427, 17.286], [9.584, 6.737, 14.067], [9.554, 10.573, 17.859], [1.556, 0.19, 15.788], [3.227, 0.296, 15.256], [5.241, 8.675, 13.145], [9.506, 2.296, 16.618], [2.994, 2.932, 17.38], [0.128, 6.443, 13.296], [1.159, 9.194, 14.441], [2.759, 7.589, 12.824], [3.262, 3.604, 15.726], [2.972, 2.436, 12.634], [9.401, 7.918, 14.821], [7.389, 8.671, 10.802], [4.929, 6.088, 13.27], [9.967, 9.719, 14.08], [10.198, 2.484, 14.977], [1.77, 6.03, 12.946]]}, "run_times": ["melt and quench of 2 cells with the learned potential PET-MAD, 64 runs (164 atoms): 2,180 to 7,327 s each on 4 vCPUs (AMD EPYC, Intel Xeon).", "r²SCAN relaxation, 128 runs (164 atoms): 112 to 1,046 s each on 16 vCPUs (AMD EPYC, Intel Xeon).", "HSE06 single point, 4 runs (164 atoms): 366 to 703 s each on 16 vCPUs (AMD EPYC)."]}